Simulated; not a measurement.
{"subject": "Diffusion of one Na adatom on Co(10-10)", "series": ["Adatoms on Co(10-10), in which the adatom changes", "Na adatoms on metals' hcp (10-10) faces, in which the substrate's metal changes"], "substrate": "The cell has Co₆₄ and one adatom, in 10.06 × 8.18 Å at 90°, and is 23.1 Å high. It was cut from the hcp crystal (a = 2.516 Å in RPBE, and r²SCAN+rVV10's c/a of 1.626), with close-packed rows along x, and its lowest 24 atoms are held. In RPBE the slab's moments of over 0.3 μB are all parallel. The clean slab was relaxed in each semilocal method, also from one random shake, which found nothing lower by over 0.02 eV. No other reconstruction was tried, whatever the real face does.", "method": {"RPBE": "Plane-wave PAW in the DFT code, with a cutoff of 420 eV (the middle of a smooth one), 3 × 4 k-points shifted off Γ, Gaussian smearing of 0.15 eV extrapolated to zero, and a dipole correction. Spin is collinear, with a free moment. Each site and saddle is converged to 0.03 eV/Å on DFT's own forces, and each saddle's DFT curvature along its path is negative or nearly zero, unless a doubt says otherwise. Forces had an SCF tolerance of 1e-6 eV an atom, which is looser than the default. Each energy had the default, and the program's search for lower electronic states. In a magnetic slab that search keeps the order of the slab's moments.", "r²SCAN+rVV10": "Converged in the same way at its own lattice constant (-2.1%), with a cutoff of 510 eV. Its points began at RPBE's, and it had no search of its own for other sites or paths.", "search": "The learned potential PET-OMat-S v1.0.0, corrected to this case's 23 RPBE points, proposed the structures. From 8 unlike places it found 2 sites and traced 5 paths between sites, and 6 exchanges with one surface atom, of which DFT followed the lowest if it came within about 0.6 eV of the hops. Every energy here is DFT's, but which sites a saddle joins, and the stability of each point in other directions, rest on that corrected potential. An exchange that DFT didn't follow can still end far below the adatom's lowest site.", "left_out": "The energies have no zero-point or thermal part, and no spin–orbit coupling. The cell is neutral, and the surface has no defects but those named."}, "known_errors": ["Against 87 measured barriers on flat faces, mostly of metals, r²SCAN+rVV10's median error is 26% (0.08 eV), more often too high than too low, which misses our mark of 20%. Between cases that share an adatom or a substrate and differ by over 0.1 eV, it has the right order in 169 of 186 pairs, with a mean error of 47% of the mean difference. The measurements have errors too, and those of different laboratories sometimes differ severalfold. On the 67 that all three have, the median errors are 25% in r²SCAN+rVV10, 26% in PBEsol and 19% in RPBE.", "Against 26 measured adsorption energies of metal atoms, nearly all on metals, r²SCAN+rVV10's median error is 26% (0.53 eV; always guessing the measured median gives 15%), and it binds too strongly in 21. That misses our mark of 10%.", "A harder search from other starts, begun on another potential, was made for 24 random cases of this sort. It changed none of 31 barriers by over 0.03 eV, and 2 more had a value in only one of the searches. Rearranged structures are only met by chance, and it met one over 0.1 eV below the usual search's lowest in 1 of those cases. In one its lowest site was 1.6 eV (20%) higher.", "In 15 random cases on flat metals, two more layers with a finer k-mesh and more vacuum changed barriers by a mean of 0.01 eV (2% of their mean size) and at most 0.03 eV, and adsorption energies by a mean of 0.04 eV (1% or less of their mean size) and at most 0.14 eV. In 1 case the larger cell gave no barrier. In one more the two cells' lowest sites were unlike structures, 2.8 eV apart.", "In 11 random cases on flat metals, a wider cell changed barriers by a mean of 0.01 eV (3% of their mean size) and at most 0.07 eV, and adsorption energies by a mean of 0.04 eV (1% of their mean size) and at most 0.11 eV. In one more the two cells' lowest sites were unlike structures, 1.1 eV apart."], "meanings": "An adsorption energy is from the clean slab and the free atom, and is negative where the atom binds. A barrier for hopping is the highest saddle on the lowest route that was found from the adatom's lowest site to a copy of it, less that site's energy. A structure counts as rearranged, and not as a site, if an atom of the slab has left its place, or if the adatom lies over 2 Å below where it would touch the slab from above (by covalent radii).", "doubts": ["Some of these results are doubtful; see the notes after them."], "energies_eV": {"barrier for hopping, in the easiest direction": {"RPBE": 0.0, "r²SCAN+rVV10": 0.002}, "barrier for hopping, in any other direction": {"RPBE": 0.327, "r²SCAN+rVV10": 0.325}, "adsorption energy": {"RPBE": -1.953, "r²SCAN+rVV10": -2.368}}, "rates_per_second": {"about": "At 25, 100, 250 and 400 °C, for crossing one copy of that saddle from the site that its barrier counts from, by transition-state theory with no tunnelling or recrossing. The prefactors haven't been checked against measurements, and an error of 0.1 eV in a barrier changes a rate 49-fold at 25 °C and 5.6-fold at 400 °C.", "hopping, in the easiest direction": {"prefactor": "6.2e12, 7.8e12, 1.1e13, 1.4e13 (assumed to be kT/h, so these rates may be tenfold off or more)", "RPBE": "6.2e12, 7.8e12, 1.1e13, 1.4e13", "r²SCAN+rVV10": "5.7e12, 7.3e12, 1.0e13, 1.4e13"}, "hopping, in any other direction": {"prefactor": "6.2e12, 7.8e12, 1.1e13, 1.4e13 (assumed to be kT/h, so these rates may be tenfold off or more)", "RPBE": "1.8e7, 3.0e8, 7.7e9, 5.0e10", "r²SCAN+rVV10": "2.0e7, 3.2e8, 8.1e9, 5.2e10"}}, "routes_in_RPBE": {"barrier for hopping, in the easiest direction": "The route runs along the close-packed rows. On the corrected potential the route has 3 moves, of 0.5, 1.1 and 1.0 Å, and advances by (2.5, 0.0) Å.", "barrier for hopping, in any other direction": "The route runs across the close-packed rows. On the corrected potential the route has 1 move, of 4.1 Å, and advances by (0.0, 4.1) Å."}, "sites_and_saddles_in_RPBE": {"lowest site": {"place": "a long bridge, in the trough", "nearest_neighbours_A": "1 Co at 3.00, 1 Co at 3.01, 1 Co at 3.02, 1 Co at 3.06", "height_over_the_clean_slab's_outermost_atom_A": 2.15, "most_displaced_atom_of_the_slab": "Co, by 0.04 Å", "adatom's_Bader_charge_e": 0.78, "adatom's_Hirshfeld_moment_muB_along_the_top_layer's": -0.04, "change_in_the_work_function_eV": -1.36, "atoms_around_the_adatom_A": "Na 0.00 0.00 0.00; Co -0.05 -2.07 -2.18; Co -0.05 2.07 -2.18; Co 1.20 0.00 -2.77; Co -1.31 0.00 -2.76; Co 2.45 -2.03 -2.14; Co 2.45 2.04 -2.14; Co -2.56 -2.03 -2.14; Co -2.56 2.04 -2.14"}, "saddle of the hop in the easiest direction": {"energy_over_the_lowest_site_eV": 0.0, "place": "a hollow of the trough", "nearest_neighbours_A": "1 Co at 2.82, 2 Co at 3.19, 1 Co at 3.28, 1 Co at 3.29", "height_over_the_clean_slab's_outermost_atom_A": 2.16, "most_displaced_atom_of_the_slab": "Co, by 0.03 Å", "adatom's_Bader_charge_e": 0.78, "adatom's_Hirshfeld_moment_muB_along_the_top_layer's": -0.03, "change_in_the_work_function_eV": -1.37, "adatom's_rough_share_of_the_motion_along_the_path": 0.97, "atoms_around_the_adatom_A": "Na 0.00 0.00 0.00; Co 0.14 0.00 -2.81; Co -1.12 -2.05 -2.17; Co -1.12 2.05 -2.17; Co 1.38 -2.04 -2.16; Co 1.38 2.05 -2.16; Co -2.37 0.00 -2.76; Co 2.65 0.00 -2.76"}, "saddle of the hop in another direction": {"energy_over_the_lowest_site_eV": 0.327, "place": "a short bridge, on a row", "nearest_neighbours_A": "2 Co at 2.84", "height_over_the_clean_slab's_outermost_atom_A": 2.48, "most_displaced_atom_of_the_slab": "Co, by 0.07 Å", "adatom's_Bader_charge_e": 0.76, "adatom's_Hirshfeld_moment_muB_along_the_top_layer's": -0.05, "change_in_the_work_function_eV": -1.67, "adatom's_rough_share_of_the_motion_along_the_path": 0.98, "atoms_around_the_adatom_A": "Na 0.00 0.00 0.00; Co -1.26 0.04 -2.55; Co 1.26 0.04 -2.55; Co 0.00 -2.00 -3.07; Co 0.00 2.08 -3.07; Co -2.51 -2.01 -3.09; Co 2.52 -2.01 -3.09; Co -2.52 2.09 -3.09; Co 2.52 2.09 -3.09; Co -3.76 0.04 -2.48; Co 3.76 0.04 -2.48"}}, "clean_surface": {"work_function_eV": {"RPBE": 4.54, "r²SCAN+rVV10": 4.82}, "top_layer's_d_band_centre_from_the_Fermi_level_eV": {"RPBE": {"Co": -1.37}}, "largest_Hirshfeld_moment_of_an_atom_muB": {"RPBE": 1.88, "r²SCAN+rVV10": 1.96}}, "free_atom": {"moment_muB": {"RPBE": 1.0, "r²SCAN+rVV10": 1.0}}, "notes_on_the_results": {"doubts": ["A barrier this small isn't resolved, and says only that the surface is flat to within about 0.01 eV."]}, "run_times": ["r²SCAN+rVV10 relaxation of a bulk metal in the DFT code (2 atoms): 14 s on 8 vCPUs (AMD EPYC).", "r²SCAN+rVV10 relaxation of a clean slab (64 atoms): 392 s on 16 vCPUs (AMD EPYC).", "RPBE relaxation of a bulk metal in the DFT code (2 atoms): 13 s on 8 vCPUs (AMD EPYC).", "RPBE relaxation of a clean slab, 2 runs (64 atoms): 38 to 169 s each on 16 vCPUs (AMD EPYC).", "search for sites and paths on the learned potential PET-OMat-S v1.0.0 (65 atoms): 99 s on 8 vCPUs (AMD EPYC).", "RPBE single points that steer the search in the DFT code, 5 runs (65 atoms): 12 to 16 s each on one H100.", "search for sites and paths on the learned potential PET-OMat-S v1.0.0, corrected to the DFT points so far, 5 runs (65 atoms): 126 to 560 s each on 8 vCPUs (AMD EPYC, Intel Xeon).", "RPBE points that settle a minimum, and its search for lower states, in the DFT code, 3 runs (65 atoms): 26 to 29 s each on one H100.", "RPBE points that settle a saddle, and its search for lower states, in the DFT code, 3 runs (65 atoms): 34 to 47 s each on one H100.", "RPBE single point of a clean slab, with the search for lower states, in the DFT code (64 atoms): 175 s on 16 vCPUs (AMD EPYC).", "RPBE states of a free atom in the DFT code (1 atoms): 10 s on 8 vCPUs (AMD EPYC).", "RPBE single points for the adatom's vibrations in the DFT code, 3 runs (65 atoms): 22 to 27 s each on one H100.", "r²SCAN+rVV10 single point of a clean slab, with the search for lower states, in the DFT code (64 atoms): 408 s on 16 vCPUs (AMD EPYC).", "r²SCAN+rVV10 states of a free atom in the DFT code (1 atoms): 128 s on 8 vCPUs (Intel Xeon).", "r²SCAN+rVV10 points that settle a saddle, and its search for lower states, in the DFT code, 3 runs (65 atoms): 42 to 57 s each on one H100.", "r²SCAN+rVV10 points that settle a minimum, and its search for lower states, in the DFT code, 2 runs (65 atoms): 40 to 44 s each on one H100."]}